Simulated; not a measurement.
{"formula": "Na3ScCr2O6", "space_group": "C2/m", "property": "magnetic ground state among collinear orders", "method": {"name": "r²SCAN+U (U = 1 eV on Cr)", "program": "dft", "known_error": "On oxides and halides with a U in our tests, it told rightly whether a magnet has a net moment or is an antiferromagnet in 158 of 184, missed measured ordered moments by 0.3 μB on average, and gave an order to 10 of 11 that really have none. Its competing phases and elements may have used any of our builds. Put on one zero, their energies agreed within 0.13 meV per atom in nine of ten, but about one magnetic run in fifty ended in another state."}, "notes": ["The moments are spins alone, and a site's is that within a sphere whose radius is about 0.4 of its atom's shortest bond.", "In our tests on oxides, the gap in r²SCAN with a U missed measured ones by 0.5 eV on average, and was about as often too wide as too narrow."], "caution": "Some of these results are doubtful; see the notes after them.", "structure": {"cell": {"a": 5.249, "b": 9.092, "c": 5.628, "beta": 108.1}, "sites": [["Na", "2a", 0, 0, 0], ["Na", "4g", 0, 0.3316, 0], ["Sc", "2d", 0, 0.5, 0.5], ["Cr", "4h", 0, 0.1666, 0.5], ["O", "4i", 0.2231, 0, 0.7024], ["O", "8j", 0.2392, 0.3279, 0.7012]], "relaxed_in": "r²SCAN+U (U = 1 eV on Cr)", "starting_structure": "a calculated one from the Alexandria database"}, "values": {"magnetic_order": "antiferromagnetic", "kind_of_order_is_decided_in_this_method": true, "net_moment_μB_per_formula_unit": 0.0, "site_moments_μB": {"Cr": [2.45, -2.45]}, "list_of_orders": [{"order": "spins opposed in 1/3 of the Cr–Cr pairs at 3.04 Å and none at 5.62 Å", "energy_meV_per_magnetic_atom": -0.8}, {"order": "spins opposed in 1/3 of the Cr–Cr pairs at 3.04 Å and all at 5.62 Å", "energy_meV_per_magnetic_atom": -0.8}, {"order": "the ground state's order (spins opposed in all of the Cr–Cr pairs at 3.04 Å and half at 5.62 Å)", "energy_meV_per_magnetic_atom": -0.8}, {"order": "spins opposed in 1/3 of the Cr–Cr pairs at 3.04 Å and 1/4 at 5.62 Å", "energy_meV_per_magnetic_atom": -0.4}, {"order": "parallel spins", "energy_meV_per_magnetic_atom": 0}]}, "ground_state": {"method": "r²SCAN+U", "program": "dft", "energy_above_hull_meV_per_atom": 15}, "notes_on_the_results": {"notes": ["By their coarse meshes of k-points, the list's energies can be several meV off.", "Spins are opposed in all of the Cr–Cr pairs at 3.03 Å. The spins form alternating (010) layers, 1.5 to 3.0 Å apart.", "This is the lowest state found from 13 collinear starts. The list's distances and energies, per Cr, are from rougher runs with fewer k-points, on the structure relaxed from parallel spins. With the two compared states relaxed and with the full k-points, this state lies 1.7 meV per Cr below parallel spins. The list leaves out further states, from −0.4 up."]}}